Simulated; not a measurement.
{"formula": "C28H36N2", "space_group": "P-1", "property": "electric field gradients and quadrupole couplings", "method": {"name": "r²SCAN+rVV10", "program": "dft", "known_error": "In our tests on 74 crystals, 83 quadrupole couplings of various elements lay typically 10% from the measured ones, and within 25% four times in five, though small ones can be far off."}, "notes": ["The gradients are for atoms at rest. Vzz is the tensor's principal value of largest size. A coupling is the size of eQVzz/h, for the isotope's tabulated quadrupole moment Q (Stone, IAEA, INDC(NDS)-0833, 2021). A site's number counts its element's sites in the structure's order.", "Our tests had no ²H, and no ¹⁴N in a molecule. Where water or a CH₃, NH₃ or NH₄ group turns, a measured coupling is an average, and can be far smaller.", "The remaining notes are on the crystal's structure and ground state.", "In a crystal of molecules, the gap in r²SCAN+rVV10 was typically 35 to 45% narrower than by G₀W₀ in our tests."], "caution": "Some of these results are doubtful; see the notes after them.", "structure": {"cell": {"a": 6.007, "b": 9.71, "c": 10.498, "alpha": 74.07, "beta": 78.51, "gamma": 78.48}, "sites": [["C", "2i", 0.0084, 0.1348, 0.326], ["C", "2i", 0.0484, 0.8149, 0.9057], ["C", "2i", 0.0543, 0.8221, 0.4413], ["C", "2i", 0.0693, 0.9242, 0.5263], ["C", "2i", 0.0537, 0.3335, 0.8131], ["C", "2i", 0.1226, 0.8655, 0.7693], ["C", "2i", 0.1586, 0.2401, 0.0475], ["C", "2i", 0.165, 0.6655, 0.4943], ["C", "2i", 0.2159, 0.189, 0.28], ["C", "2i", 0.248, 0.289, 0.8981], ["C", "2i", 0.2885, 0.241, 0.144], ["C", "2i", 0.3762, 0.4188, 0.8679], ["C", "2i", 0.4014, 0.6571, 0.511], ["C", "2i", 0.413, 0.1606, 0.8558], ["H", "2i", -0.0383, 0.244, 0.8226], ["H", "2i", 0.07, 0.576, 0.1599], ["H", "2i", 0.0702, 0.6169, 0.5913], ["H", "2i", 0.1249, 0.1808, 0.563], ["H", "2i", 0.1557, 0.8186, 0.976], ["H", "2i", 0.1357, 0.8634, 0.3388], ["H", "2i", 0.128, 0.367, 0.7077], ["H", "2i", 0.1636, 0.5983, 0.4264], ["H", "2i", 0.2497, 0.9392, 0.5135], ["H", "2i", 0.2627, 0.5119, 0.8971], ["H", "2i", 0.2853, 0.9067, 0.7367], ["H", "2i", 0.3207, 0.1944, 0.3511], ["H", "2i", 0.326, 0.0661, 0.8779], ["H", "2i", 0.4379, 0.4512, 0.7604], ["H", "2i", 0.4497, 0.2835, 0.1137], ["H", "2i", 0.4384, 0.8711, 0.0912], ["H", "2i", 0.5259, 0.3942, 0.9191], ["H", "2i", 0.4739, 0.1893, 0.748], ["N", "2i", 0.4102, 0.3459, 0.4777]], "relaxed_in": "r²SCAN+rVV10", "starting_structure": "a measured one from the Crystallography Open Database"}, "values": {"sites": {"C1": {"Vzz_1e21_V_per_m2": 2.64, "asymmetry": 0.38}, "C2": {"Vzz_1e21_V_per_m2": 2.68, "asymmetry": 0.17}, "C3": {"Vzz_1e21_V_per_m2": 1.31, "asymmetry": 0.7}, "C4": {"Vzz_1e21_V_per_m2": -0.45, "asymmetry": 0.37}, "C5": {"Vzz_1e21_V_per_m2": 0.49, "asymmetry": 0.45}, "C6": {"Vzz_1e21_V_per_m2": 2.75, "asymmetry": 0.23}, "C7": {"Vzz_1e21_V_per_m2": 2.95, "asymmetry": 0.23}, "C8": {"Vzz_1e21_V_per_m2": 2.07, "asymmetry": 0.27}, "C9": {"Vzz_1e21_V_per_m2": 2.91, "asymmetry": 0.07}, "C10": {"Vzz_1e21_V_per_m2": 0.3, "asymmetry": 0.82}, "C11": {"Vzz_1e21_V_per_m2": 2.81, "asymmetry": 0.13}, "C12": {"Vzz_1e21_V_per_m2": 0.59, "asymmetry": 0.12}, "C13": {"Vzz_1e21_V_per_m2": -4.13, "asymmetry": 0.0}, "C14": {"Vzz_1e21_V_per_m2": 0.61, "asymmetry": 0.2}, "H1": {"Vzz_1e21_V_per_m2": 2.81, "asymmetry": 0.02, "isotope": "2H", "quadrupole_coupling_size_MHz": 0.194, "highest_NQR_line_MHz": 0.147}, "H2": {"Vzz_1e21_V_per_m2": 2.76, "asymmetry": 0.02, "isotope": "2H", "quadrupole_coupling_size_MHz": 0.191, "highest_NQR_line_MHz": 0.144}, "H3": {"Vzz_1e21_V_per_m2": 2.69, "asymmetry": 0.03, "isotope": "2H", "quadrupole_coupling_size_MHz": 0.186, "highest_NQR_line_MHz": 0.141}, "H4": {"Vzz_1e21_V_per_m2": 2.69, "asymmetry": 0.03, "isotope": "2H", "quadrupole_coupling_size_MHz": 0.186, "highest_NQR_line_MHz": 0.141}, "H5": {"Vzz_1e21_V_per_m2": 2.91, "asymmetry": 0.07, "isotope": "2H", "quadrupole_coupling_size_MHz": 0.201, "highest_NQR_line_MHz": 0.155}, "H6": {"Vzz_1e21_V_per_m2": 2.74, "asymmetry": 0.03, "isotope": "2H", "quadrupole_coupling_size_MHz": 0.189, "highest_NQR_line_MHz": 0.144}, "H7": {"Vzz_1e21_V_per_m2": 2.75, "asymmetry": 0.03, "isotope": "2H", "quadrupole_coupling_size_MHz": 0.19, "highest_NQR_line_MHz": 0.144}, "H8": {"Vzz_1e21_V_per_m2": 2.71, "asymmetry": 0.03, "isotope": "2H", "quadrupole_coupling_size_MHz": 0.188, "highest_NQR_line_MHz": 0.142}, "H9": {"Vzz_1e21_V_per_m2": 2.62, "asymmetry": 0.01, "isotope": "2H", "quadrupole_coupling_size_MHz": 0.181, "highest_NQR_line_MHz": 0.136}, "H10": {"Vzz_1e21_V_per_m2": 2.76, "asymmetry": 0.03, "isotope": "2H", "quadrupole_coupling_size_MHz": 0.19, "highest_NQR_line_MHz": 0.144}, "H11": {"Vzz_1e21_V_per_m2": 2.85, "asymmetry": 0.07, "isotope": "2H", "quadrupole_coupling_size_MHz": 0.197, "highest_NQR_line_MHz": 0.151}, "H12": {"Vzz_1e21_V_per_m2": 2.82, "asymmetry": 0.07, "isotope": "2H", "quadrupole_coupling_size_MHz": 0.195, "highest_NQR_line_MHz": 0.15}, "H13": {"Vzz_1e21_V_per_m2": 2.8, "asymmetry": 0.02, "isotope": "2H", "quadrupole_coupling_size_MHz": 0.194, "highest_NQR_line_MHz": 0.146}, "H14": {"Vzz_1e21_V_per_m2": 2.78, "asymmetry": 0.02, "isotope": "2H", "quadrupole_coupling_size_MHz": 0.192, "highest_NQR_line_MHz": 0.145}, "H15": {"Vzz_1e21_V_per_m2": 2.89, "asymmetry": 0.07, "isotope": "2H", "quadrupole_coupling_size_MHz": 0.2, "highest_NQR_line_MHz": 0.153}, "H16": {"Vzz_1e21_V_per_m2": 2.81, "asymmetry": 0.02, "isotope": "2H", "quadrupole_coupling_size_MHz": 0.194, "highest_NQR_line_MHz": 0.147}, "H17": {"Vzz_1e21_V_per_m2": 2.83, "asymmetry": 0.03, "isotope": "2H", "quadrupole_coupling_size_MHz": 0.196, "highest_NQR_line_MHz": 0.148}, "H18": {"Vzz_1e21_V_per_m2": 2.79, "asymmetry": 0.02, "isotope": "2H", "quadrupole_coupling_size_MHz": 0.193, "highest_NQR_line_MHz": 0.146}, "N": {"Vzz_1e21_V_per_m2": -7.81, "asymmetry": 0.02, "Vzz_axis": "towards a neighbouring C", "isotope": "14N", "quadrupole_coupling_size_MHz": 3.86, "highest_NQR_line_MHz": 2.91}}}, "ground_state": {"method": "r²SCAN+rVV10", "program": "dft", "energy_above_hull_meV_per_atom": 117, "magnetic_order": "none"}, "notes_on_the_results": {"notes": ["By Löwdin's projections, N's p orbital along the axis of Vzz holds 1.49 electrons, and the two across it 1.13 each on average. These counts move charge from anions to cations, so they compare only between sites with like neighbours, and to about 0.03 electron. In our tests such counts followed large changes of a gradient, but not always those of about 10%.", "Where the asymmetry is near 1, Vzz's sign and axis say little.", "The remaining notes are on the crystal's structure and ground state.", "Its volume ends 7% smaller than in the measured structure from which it began. The calculation leaves out thermal and zero-point expansion."]}, "run_times": {"this_property": ["r²SCAN+rVV10 single point with electric field gradients (66 atoms, 72 k-points): 17 s on 16 vCPUs (AMD EPYC).", "r²SCAN+rVV10 single point (66 atoms, 72 k-points): 29 s on 16 vCPUs (AMD EPYC).", "Together these used 12 vCPU-minutes."]}}